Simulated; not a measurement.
{"formula": "SrBi2Nb2O9", "space_group": "Cmc2_1", "property": "the optical frequencies, with the atoms that move in each", "method": {"name": "lattice dynamics at Γ, starting from the crystal as relaxed in PBE", "program": "our DFT code", "run_in": "PBE", "as_run": ["Our DFT code calculated the vibrations at Γ by perturbation theory in PBE, for the relaxed crystal."], "in_general": "The harmonic frequencies at the zone centre of the primitive cell are calculated in the ground state's own method and magnetic order, for a metal or an insulator. They leave out the longitudinal shift, anharmonicity and the rest of the zone, so they can't show that a crystal is stable. Against 15 or more crystals' measurements, r²SCAN's and HSE06's highest frequency was typically 2 or 3% off, more if soft. Our DFT code gives the force constants, or VASP the forces on displaced atoms, from which our own scripts take them. The scripts impose the crystal's symmetry and the acoustic sum rule, and find the modes."}, "notes": ["Our DFT code calculated the vibrations at Γ by perturbation theory in PBE, for the relaxed crystal."], "values": {"lowest_optical_vibration_at_Γ_in_cm⁻¹": 41, "highest_vibration_at_Γ_without_the_longitudinal_shift_in_cm⁻¹": 843}, "structure": {"cell": {"a": 25.343, "b": 5.624, "c": 5.667}, "sites": [["Sr", "4a", 0, 0.2497, 0], ["Bi", "8b", 0.2, 0.2167, 0.0888], ["Nb", "8b", 0.0822, 0.2508, 0.4962], ["O", "4a", 0, 0.301, 0.4559], ["O", "8b", 0.066, 0.0203, 0.7325], ["O", "8b", 0.0846, 0.4772, 0.1948], ["O", "8b", 0.1545, 0.1774, 0.458], ["O", "8b", 0.2496, 0.4796, 0.2931]], "relaxed_in": "PBE", "starting_structure": "a calculated one from the Materials Project"}, "notes_on_the_results": {"notes": ["Optical vibrations at Γ in cm⁻¹, each with the element that has the largest share of its kinetic energy: 41 (48% Bi), 44 (50% Bi), 50 (58% Bi), 50 (88% Bi), 68 (86% Bi), 74 (74% Bi), 77 (98% Bi), 79 (91% Bi), 94 (64% O), 95 (72% Bi), 101 (59% O), 102 (45% Nb), 113 (60% Bi), 124 (45% O), 129 (85% Sr), 129 (81% Sr), 134 (81% Bi), 137 (85% O), 137 (67% Sr), 144 (87% Bi), 145 (78% O), 145 (60% Nb), 152 (65% Sr), 153 (67% O), 161 (43% Sr), 168 (40% Sr), 170 (48% Nb), 198 (59% O), 200 (73% O), 205 (75% O), 220 (84% O), 223 (84% O), 223 (73% O), 226 (71% O), 231 (96% O), 232 (57% O), 243 (75% O), 249 (80% O), 254 (89% O), 259 (93% O), 264 (67% O), 266 (54% O), 274 (79% O), 279 (52% O), 285 (96% O), 296 (82% O), 297 (92% O), 298 (65% Nb), 303 (76% O), 312 (97% O), 315 (74% O), 332 (95% O), 344 (98% O), 347 (49% O), 353 (98% O), 386 (98% O), 395 (91% O), 399 (100% O), 407 (90% O), 410 (100% O), 413 (95% O), 422 (99% O), 424 (90% O), 425 (86% O), 429 (96% O), 464 (99% O), 489 (97% O), 518 (97% O), 528 (96% O), 540 (98% O), 554 (97% O), 574 (96% O), 588 (92% O), 595 (84% O), 601 (88% O), 618 (83% O), 629 (83% O), 706 (97% O), 751 (87% O), 843 (98% O), 843 (99% O). In a polar crystal these are the transverse frequencies.", "Each element's frequency in cm⁻¹, if one of its atoms moved in every primitive cell, all in step, with the other atoms held, as a root mean square over sites and directions: Sr 145, Bi 115, Nb 281 and O 412. The root mean square of all the frequencies at Γ, with the three acoustic ones as zero, is 352 cm⁻¹."]}, "run_times": {"this_calculation": ["Our DFT code, PBE DFPT Γ-point phonons with their ground state (28 atoms, 48 k-points): 40 min on 16 vCPUs (Intel Xeon)."]}}